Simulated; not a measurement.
{"formula": "CsOs(PO4)2", "space_group": "P-3", "property": "magnetic ordering temperature, exchange couplings and magnons", "method": {"name": "r²SCAN fit to collinear orders' energies, with a classical Monte Carlo", "program": "The DFT code and UppASD 6.0.2", "known_error": "On insulators in our tests, it came within a quarter of the measured ordering temperature for 8 of 17, and was mostly too high."}, "notes": ["These values belong to the calculated collinear order, which may well not be the real one, and another order would have others.", "The couplings are from the energies of collinear orders, with the relaxed crystal held. 6 runs were made, in cells of up to 24 atoms. The k-meshes have 24 to 36 points. The order's distortion, which is averaged out of the structure, is left out of these runs too. It lowers the calculated order, so the model can understate that order's stability and its ordering temperature.", "The model leaves out anisotropy, which can hold a collinear order against a small gain.", "The Curie–Weiss temperature is much rougher than an ordering temperature, and can have the wrong sign where couplings compete.", "A coupling's neighbours are the number of such pairs that an atom of its first site has, on average.", "With the same couplings, quantum spins S would have mean-field and Curie–Weiss temperatures (S + 1)/S times as large as these classical ones.", "The values leave out spin–orbit coupling.", "The remaining notes are on the crystal's structure and ground state.", "With spin–orbit coupling a gap in r²SCAN is usually too narrow, so it needn't be nearer the real one than the gap without.", "The magnetic orders were compared without spin–orbit coupling, which is strong on Os, and can change which is lowest.", "r²SCAN can choose the wrong magnetic order, or give one to a crystal that really has none."], "caution": "Some of these results are doubtful; see the notes after them.", "values": {"neel_temperature_K": null, "mean_field_temperature_K": null, "curie_weiss_temperature_K": -181, "model_keeps_the_order": false, "magnon_bandwidth_meV": null, "mean_spins_with_what_they_induce_μB": {"Os": 3.0}, "chief_couplings": [{"pair": "Os–Os", "distance_Å": 4.87, "neighbours": 6, "spins": "67% opposed", "J_meV": -7.81}]}, "structure": {"cell": {"a": 4.87, "c": 9.174}, "sites": [["Cs", "1a", 0, 0, 0], ["Os", "1b", 0, 0, 0.5], ["P", "2d", "1/3", "2/3", 0.3138], ["O", "2d", "1/3", "2/3", 0.1524], ["O", "6g", 0.0598, 0.3491, 0.3763]], "relaxed_in": "r²SCAN", "starting_structure": "a calculated one, made by putting other elements into a structure from the Materials Project or the Crystallography Open Database and relaxing it with the learned potential PET-OMat"}, "ground_state": {"method": "r²SCAN", "program": "dft", "energy_above_hull_meV_per_atom": 0, "magnetic_order": "antiferromagnetic"}, "notes_on_the_results": {"notes": ["They are fitted to E = −Σ J e·e over pairs of unit vectors, so a positive J favours parallel spins. There are 2 couplings, out to 9.2 Å, which take in those of longer bonds. Of the couplings, 1 is too small to tell from none, and taken as none. The fit has no separate term for one bond within that reach, at 8.43 Å, so its coupling is either missing or taken in by others. The fit misses the energies by 0.00 meV per spin, where those energies span 31 meV per spin.", "All of one atom's couplings add up to: Os +15.6 meV. In such a sum each counts as positive where it favours this order. In the model, parallel spins lie 31 meV per spin above this order, with the structure held.", "Cooled in UppASD, the model ends in a spiral or canted state, 3.9 meV per spin below this order. That gain is 33.3% of the cooled state's energy. In that state the Os–Os pairs at 4.87 Å that are parallel in this order have a mean cosine of −0.50, and the Os–Os pairs at 4.87 Å that are opposed in this order have a mean cosine of −0.50.", "In a classical Monte Carlo (UppASD) the cooled state orders at 28 K, against 91 K in mean field. Since that state isn't the collinear order that was calculated, neither of its temperatures is given as a value. In one direction its order has next to no stiffness, since its layers or chains are hardly coupled or since couplings cancel, and a lone layer or chain of such spins never quite orders. So the Monte Carlo's figure is only an estimate: the temperature at which the order spreads across the finite sample that was simulated, or across one of its layers. Whether and where the real crystal orders would depend on its anisotropy and on quantum fluctuations, which are left out.", "The remaining notes are on the crystal's structure and ground state.", "A non-collinear magnetic order, of which none was calculated, is likely to be lower.", "In its magnetic order, a distortion shifts atoms by up to 0.01 Å, which is averaged out in the structure that is given.", "Without a U, the gap in r²SCAN of a compound with moments on an open d shell can be several times too narrow."]}, "run_times": {"this_property": ["r²SCAN single point, 4 runs (24 atoms, spin-polarised): from 13 s (24 k-points) to 21 s (36 k-points) on 16 vCPUs (Intel Xeon), summing to 67 s.", "r²SCAN single point, 2 runs (24 atoms, 36 k-points, spin-polarised): 22 to 23 s each on 4 vCPUs (Intel Xeon).", "UppASD, classical Heisenberg Monte Carlo temperature scan with the model's ground state (2 spins and 6 couplings per cell, supercells of some thousands of spins): 42 s on 16 vCPUs (AMD EPYC).", "Together these used 32 vCPU-minutes."]}}